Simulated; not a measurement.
{"material": "anatase TiO₂ with 1 Y for Ti and 1 Ta for Ti in 16 formula units, in the lowest arrangement found, stress-free", "wanted": "its permittivity, soft modes and gap, as a capacitor's dielectric", "series": ["anatase TiO₂ with 1 M for Ti and 1 Ta for Ti in 16 formula units, in the lowest arrangement found, stress-free: M changes", "anatase TiO₂ with 1 Y for Ti in 16 formula units, made neutral, in the lowest arrangement found, stress-free: what makes it neutral changes", "anatase TiO₂ with 1 Y for Ti and 1 M for Ti in 16 formula units, in the lowest arrangement found, stress-free: M changes", "anatase TiO₂ with n times 1 Y for Ti and 1 Ta for Ti, in the lowest arrangement found, stress-free: the share changes"], "method": "Plane-wave PAW DFT in VASP 6.6.1 (a patched build, r10), at 0 K and without spin, in a neutral periodic cell, Ti₁₄YTaO₃₂. It has a cutoff of 600 eV, mostly the GW potentials, a correction for Pulay stress, and 4 k-points, moved a quarter of a step off Γ. The learned potential PET-MAD relaxed all 5 distinct arrangements of the added and missing atoms. It then searched for distortions from 184 shaken starts, and PBEsol relaxed its lowest 6 minima and went on from the lowest. The arrangements had two searches, of which the second and longer favoured symmetric ones, and replaced the first only if PBEsol put it 3 meV per formula unit lower. Each functional relaxed the atoms and the lattice itself, and went on downhill wherever a vibration at Γ was unstable, alone or with a strain, whose stiffness was taken from the learned potential. So only distortions with this cell's period were tried. Force constants are by central differences: along all 141 directions in PBEsol, and along the soft and polar ones (24 in r²SCAN+rVV10 and 30 in the LDA) in the others, with PBEsol's between the rest. Optical permittivities and Born charges are by perturbation theory, which VASP doesn't have for meta-GGAs. So each permittivity that is labelled r²SCAN+rVV10 has that functional's structure and forces, but PBEsol's optical part and Born charges on that structure. For fields of 1 MV/cm, the atoms are relaxed at fixed strain under the field's forces on their zero-field Born charges, with the symmetry that the field leaves. Gaps are on a finer mesh through Γ. A hybrid's is for the r²SCAN+rVV10 structure, as PBEsol's gap there plus the hybrid's change from it on a coarse mesh. The dielectric-dependent hybrid is PBE0 with its share of exact exchange set to 1 over PBEsol's mean optical permittivity there.", "definitions": "Permittivities are relative and at fixed strain, for one domain with classical ions at 0 K, and have no part from moving walls, hopping defects or carriers. a, b and c are the conventional axes of the ideal anatase structure, as this cell deforms them. Where it shears them, values along a, b and c are along the three perpendicular directions that lie nearest to them. A mean is a third of the trace. A numerical range is for every force constant being 0.1 eV/Å² stiffer or softer, and a permittivity is given as over a value where a direction that carries a dipole is too flat to resolve. The permittivity between two fields is the change in electric displacement over the change in field, each applied to the relaxed cell. An axis's soft mode is the lowest transverse vibration that gives at least a tenth of the ions' permittivity along it, or else the one that gives most. Where several give about a tenth, a slight change in the forces can change which that is. A negative frequency is an imaginary one. A polar distortion is one that allows a polarisation which the ions on their ideal sites wouldn't, and may be only a dopant's off-centring. Shifts are from the nearest ideal sites, less the anions' mean shift. Their polarisation has no part from the electrons, and includes that of the atoms that move around a dopant or vacancy, which isn't ferroelectricity. Space groups hold within 0.012 Å, and coordinations are Hoppe's effective ones. A cell's framework is the bonds of the cations on Ti's sites, up to 1.3 times each one's mean length. The cell counts as its phase while it keeps most of the ideal framework's bonds, gains few others, and keeps roughly its shape, so it may be tilted, distorted, or rebuilt around a dopant.", "known_errors": ["Against measurements, where the first method is judged by marks that were set beforehand. In these checks alone, a cell with any polar distortion counts as having a 1/ε of 0, since none of the measured crystals is ferroelectric.", "1/ε of rutile, anatase, SnO₂ and GeO₂ at room temperature, in r²SCAN+rVV10, PBEsol and the LDA: 7 values are off by a mean 27%, 31% and 21%, or with signs −23%, −31% and −19% (mark 20%). That misses.", "1/ε of rutile, titanates and BaZrO₃ under 50 K, in r²SCAN+rVV10, PBEsol and the LDA: 6 values are off by a mean 32%, 49% and 31%, or with signs −27%, −49% and −2.7% (mark 20%). That misses.", "1/ε between undoped oxides or their axes, in r²SCAN+rVV10, PBEsol and the LDA: 20 changes are off by 23%, 24% and 26% of their mean size (mark 50%); the sign is right in 20, 20 and 20 of 20 (mark 80%). That passes. Scored again afterwards, with each polar cell's own permittivity: 20 changes are off by 24%, 26% and 26% of their mean size; the sign is right in 20, 19 and 20 of 20.", "1/ε with doping or alloying, in rutile, perovskites and MgO, where Al in rutile has only a sign, in r²SCAN+rVV10, PBEsol and the LDA: 7 changes are off by 132%, 122% and 136% of their mean size (mark 50%); the sign is right in 8, 5 and 7 of 10 (mark 80%). That misses. Scored again afterwards, with each polar cell's own permittivity: 7 changes are off by 62%, 72% and 63% of their mean size; the sign is right in 8, 6 and 7 of 10.", "SrTiO₃'s permittivity between ±1 MV/cm at room temperature, from a fit that is probably extrapolated, and which of two directions in rutile a field lowers more, in r²SCAN+rVV10, PBEsol and the LDA: 1 value is off by 39%, 54% and 17%, or with signs 39%, 54% and 17% (mark 30%); the sign is right in 1, 1 and 1 of 1 (mark 100%). That misses.", "Undoped oxides' soft modes at room temperature, in r²SCAN+rVV10, PBEsol and the LDA: 11 values are off by a mean 17%, 27% and 15%, or with signs −14%, −27% and −9% (mark 15%). That misses.", "Undoped oxides' lattice constants at room temperature, in r²SCAN+rVV10, PBEsol and the LDA: 12 values are off by a mean 0.2%, 0.3% and 1.2%, or with signs −0.2%, −0.3% and −1.2% (mark 0.5%). That passes.", "Undoped oxides' optical permittivity, which for the first method is PBEsol's on its structure, in r²SCAN+rVV10, PBEsol and the LDA: 7 values are off by a mean 15%, 16% and 15%, or with signs 15%, 16% and 15% (mark 10%). That misses.", "Undoped oxides' gaps, mostly optical ones, in HSE06, the dielectric-dependent hybrid, r²SCAN+rVV10, PBEsol and the LDA: 18 values are off by a mean 8%, 6%, 29%, 42% and 40%, or with signs −2.6%, 3.0%, −29%, −42% and −40% (mark 10%); 11 changes are off by 38%, 20%, 38%, 48% and 43% of their mean size (mark 50%); the sign is right in 10, 11, 10, 9 and 10 of 11 (mark 80%). That passes.", "A ferroelectric cell's permittivity is that of one frozen domain. So a dopant or strain that makes it more polar can lower it here, and yet raise it at room temperature, by bringing the Curie point nearer. No such permittivity has a check against measurements.", "A finer k-mesh moved a soft mode's force constant by up to 0.1 eV/Å² in rutile, anatase and SrTiO₃, which is about 3% of a permittivity of 100, and 30% of one of 1,000. Equivalent axes can differ by as much. Four cases were repeated whole on finer meshes, which moved their gaps by under 1%.", "In the first 63 repeats in Quantum ESPRESSO, with other potentials, PBEsol's 1/ε differed by a median 3%. Soft crystals differed more: KTaO₃'s permittivity was about 330 here and 2,500 there, and BaO's 109 and 75.", "A doped cell is one arrangement, and not an average over them. So the arrangement, and the cell's shape, can decide the sign of a change, and of a trend with the share.", "The learned potential slightly favours polar forms. Of the first 135 cells that were searched again from another seed, two ended lower, by 1 and 4 meV per formula unit. "], "doubts": ["Some of these results are doubtful; see the notes after them."], "static_permittivity_along_a_b_c": {"r²SCAN+rVV10": [54.1, 59.6, 27.1], "PBEsol": [59.1, 63.9, 28.7], "LDA": [49.6, 109, 25.4]}, "mean_static_permittivity": {"r²SCAN+rVV10": 46.9, "PBEsol": 50.6, "LDA": 61.5}, "principal_static_permittivities": {"r²SCAN+rVV10": [25.7, 53.8, 61.2], "PBEsol": [27.2, 58.2, 66.3], "LDA": [25.0, 50.1, 109]}, "optical_permittivity_along_a_b_c": {"PBEsol on the r²SCAN+rVV10 structure": [6.39, 6.42, 5.87], "PBEsol": [6.37, 6.41, 5.86], "LDA": [6.46, 6.51, 5.89]}, "along b (the most polarisable axis in PBEsol)": {"static_permittivity's_numerical_range": {"r²SCAN+rVV10": [58.2, 61.2], "PBEsol": [62.1, 66.1], "LDA": [92.3, 153]}, "permittivity_between_fields_of_±1_MV_per_cm": {"r²SCAN+rVV10": 79.8, "PBEsol": 85.3, "LDA": 68.6}, "polarisation_gained_in_each_field_uC_per_cm2": {"r²SCAN+rVV10": [4.86, 9.09], "PBEsol": [5.22, 9.71], "LDA": [5.89, 6.07]}, "energy_stored_in_each_field_J_per_cm3": {"r²SCAN+rVV10": [2.39, 2.79], "PBEsol": [2.57, 2.92], "LDA": [2.6, 2.62]}}, "soft_mode_along_a_b_c_per_cm": {"r²SCAN+rVV10": [248, 243, 315], "PBEsol": [238, 232, 305], "LDA": [248, 36, 320]}, "its_share_of_the_ions'_permittivity": {"r²SCAN+rVV10": [0.43, 0.38, 0.2], "PBEsol": [0.36, 0.12, 0.23], "LDA": [0.43, 0.38, 0.25]}, "the_cell's_lowest_and_highest_optical_vibration_per_cm": {"PBEsol": [56, 856]}, "gap_eV": {"r²SCAN+rVV10": 2.55, "PBEsol": 2.17, "LDA": 2.13, "HSE06": 3.7, "dielectric-dependent hybrid": 3.61}, "dielectric-dependent_hybrid's_share_of_exact_exchange": 0.161, "space_group": {"r²SCAN+rVV10": "P1, with a polar distortion", "PBEsol": "P1, with a polar distortion", "LDA": "P1, with a polar distortion"}, "a_b_c_A": {"r²SCAN+rVV10": [3.806, 3.808, 9.715], "PBEsol": [3.802, 3.803, 9.736], "LDA": [3.773, 3.769, 9.656]}, "angles_deg": {"r²SCAN+rVV10": [89.9, 90.4, 90.0], "PBEsol": [89.9, 90.4, 90.0], "LDA": [90.0, 90.4, 90.0]}, "volume_per_formula_unit_A3": {"r²SCAN+rVV10": 35.21, "PBEsol": 35.19, "LDA": 34.33}, "mean_polar_shift_of_Ti_along_a_b_c_A": {"r²SCAN+rVV10": [0.011, 0.007, -0.003], "PBEsol": [0.012, 0.008, -0.003], "LDA": [0.014, 0.0, -0.002]}, "polarisation_of_the_ions'_shifts_by_formal_charges_uC_per_cm2": {"r²SCAN+rVV10": 2.3, "PBEsol": 2.5, "LDA": 2.5}, "what_explains_them_in_r²SCAN+rVV10": {"by_element": {"Ti": {"mean_bond_A": 1.946, "shortest_bond_A": 1.806, "coordination": 5.8, "largest_shift_A": 0.17, "mean_PBEsol_born_charge_along_a_b_c_e": [6.29, 6.36, 5.5]}, "Y": {"mean_bond_A": 2.163, "shortest_bond_A": 2.121, "coordination": 5.8, "largest_shift_A": 0.01, "mean_PBEsol_born_charge_along_a_b_c_e": [4.34, 4.35, 4.2]}, "Ta": {"mean_bond_A": 1.975, "shortest_bond_A": 1.947, "coordination": 5.9, "largest_shift_A": 0.02, "mean_PBEsol_born_charge_along_a_b_c_e": [7.34, 7.01, 6.95]}, "O": {"largest_shift_A": 0.25, "mean_PBEsol_born_charge_along_a_b_c_e": [-3.12, -3.14, -2.75]}}, "framework's_bonds": {"ideal": 96, "lost": 0, "new": 0}, "valence_edge": {"over_the_mean_potential_at_the_oxygen_cores_eV": 122.34, "elements'_shares": {"O": 0.96}}, "conduction_edge": {"over_the_mean_potential_at_the_oxygen_cores_eV": 124.89, "elements'_shares": {"Ti": 0.95}}}, "changes": {"from": "anatase TiO₂, stress-free", "1000 over the mean static permittivity": {"r²SCAN+rVV10": 0.3, "PBEsol": 0.5, "LDA": -6.1, "methods_agree_on_the_sign": "no"}, "the permittivity between fields of ±1 MV/cm along the most polarisable axis": {"r²SCAN+rVV10": 22.5, "PBEsol": 22.7, "LDA": 15.5, "methods_agree_on_the_sign": "yes"}, "the gap, in eV": {"r²SCAN+rVV10": 0.0, "PBEsol": 0.03, "LDA": 0.02, "HSE06": 0.01, "dielectric-dependent hybrid": 0.11, "methods_agree_on_the_sign": "too close to tell"}}, "r²SCAN+rVV10_structure": {"cell_A": [[7.613, -0.001, -0.025], [-0.001, 7.616, 0.009], [-0.031, 0.011, 9.715]], "fractional_positions": {"Ti": "0.0025 0.0100 0.9892; 0.2681 0.2493 0.5102; 0.2471 0.9967 0.7488; 0.0026 0.5097 0.9896; 0.2503 0.7494 0.5016; 0.0042 0.7508 0.2359; 0.2472 0.4980 0.7489; 0.4975 0.0031 0.9999; 0.7632 0.2493 0.5114; 0.5006 0.2498 0.2549; 0.7436 0.9995 0.7573; 0.4976 0.4979 0.0000; 0.4947 0.7499 0.2423; 0.7438 0.4958 0.7573", "Y": "0.0002 0.2507 0.2507", "Ta": "0.7512 0.7494 0.4992", "O": "0.9920 0.9840 0.1870; 0.2525 0.2491 0.7136; 0.9992 0.2495 0.4831; 0.2534 0.0014 0.9538; 0.2513 0.9960 0.5457; 0.0023 0.2504 0.0169; 0.2698 0.2490 0.3106; 0.9992 0.9944 0.7865; 0.9914 0.5176 0.1882; 0.2518 0.7489 0.7055; 0.0014 0.7503 0.4520; 0.2530 0.4989 0.9542; 0.2506 0.5026 0.5457; 0.0088 0.7508 0.0248; 0.2493 0.7499 0.2914; 0.9992 0.5054 0.7869; 0.4987 0.9993 0.2048; 0.7469 0.2490 0.7166; 0.5021 0.2503 0.4805; 0.7471 0.9979 0.9544; 0.7495 0.9974 0.5478; 0.5029 0.2501 0.0465; 0.7314 0.2488 0.3140; 0.4981 0.9970 0.7932; 0.4989 0.5000 0.2050; 0.7445 0.7489 0.7084; 0.4984 0.7492 0.4543; 0.7474 0.5025 0.9547; 0.7503 0.5013 0.5479; 0.4980 0.7500 0.0431; 0.7477 0.7502 0.2922; 0.4982 0.5006 0.7935"}}, "notes_on_the_results": {"doubts": ["In the LDA a vibration that carries a dipole is so soft that the static permittivity along b (the most polarisable axis in PBEsol) is uncertain by more than 20%.", "In r²SCAN+rVV10 and PBEsol a field of 1 MV/cm seems to switch the cell to another polarisation or form, which may even lie slightly lower, so the permittivity between the fields includes that jump, and may not be reversible.", "In r²SCAN+rVV10, PBEsol and the LDA the cell is polar, so its permittivity may be a frozen ferroelectric's, and far from that at room temperature."]}, "run_times": ["a search with the learned potential PET-MAD (48 atoms): 205 s on 16 vCPUs (AMD EPYC).", "a search with the learned potential PET-MAD (48 atoms): 309 s on 32 vCPUs (AMD EPYC).", "PBEsol relaxation in VASP, 7 runs (48 atoms): 288 to 418 s each on 32 vCPUs (AMD EPYC, Intel Xeon).", "PBEsol forces on displaced atoms in VASP, 11 runs (48 atoms): 1,341 to 2,913 s each on 32 vCPUs (AMD EPYC, Intel Xeon).", "r²SCAN+rVV10 relaxation in VASP (48 atoms): 1,696 s on 32 vCPUs (AMD EPYC).", "PBEsol permittivity and Born charges by perturbation theory in VASP, 2 runs (48 atoms): 2,032 to 2,522 s each on 32 vCPUs (AMD EPYC).", "r²SCAN+rVV10 forces on displaced atoms in VASP, 7 runs (48 atoms): 932 to 2,150 s each on 32 vCPUs (AMD EPYC).", "r²SCAN+rVV10 relaxation under constant forces in VASP, 6 runs (48 atoms): 742 to 1,970 s each on 32 vCPUs (AMD EPYC, Intel Xeon).", "r²SCAN+rVV10 levels on a fine mesh in VASP (48 atoms): 1,671 s on 32 vCPUs (AMD EPYC).", "PBEsol relaxation under constant forces in VASP, 2 runs (48 atoms): 566 to 1,114 s each on 32 vCPUs (AMD EPYC).", "PBEsol levels on a fine mesh in VASP, 2 runs (48 atoms): 1,025 to 1,229 s each on 32 vCPUs (AMD EPYC).", "LDA relaxation in VASP (48 atoms): 757 s on 32 vCPUs (AMD EPYC).", "LDA forces on displaced atoms in VASP, 4 runs (48 atoms): 557 to 1,393 s each on 32 vCPUs (AMD EPYC, Intel Xeon).", "LDA permittivity and Born charges by perturbation theory in VASP (48 atoms): 2,241 s on 32 vCPUs (AMD EPYC).", "LDA relaxation under constant forces in VASP, 2 runs (48 atoms): 645 to 738 s each on 32 vCPUs (AMD EPYC).", "LDA levels on a fine mesh in VASP (48 atoms): 1,084 s on 32 vCPUs (AMD EPYC).", "HSE06 single point in VASP (48 atoms): 3,324 s on 32 vCPUs (AMD EPYC).", "dielectric-dependent hybrid single point in VASP (48 atoms): 2,439 s on 32 vCPUs (AMD EPYC)."]}